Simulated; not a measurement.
{"formula": "MgNiW2O8", "space_group": "P1", "property": "altermagnetism and spin splitting", "method": {"name": "r²SCAN+U (U = 2.4 eV on Ni and 3 eV on W)", "program": "dft", "known_error": "Its classing of a given order agreed with a second analysis for all 137 antiferromagnets in our tests, so it is as sure as the calculated order and structure."}, "notes": ["The values leave out spin–orbit coupling.", "The remaining notes are on the crystal's structure and ground state.", "In our tests on oxides of divalent Mn or Ni, the gap in r²SCAN with a U was mostly too narrow, by up to 1.8 eV.", "r²SCAN+U can choose the wrong magnetic order, or give one to a crystal that really has none."], "caution": "The crystal's structure or ground state is in some doubt; see the notes after the results.", "values": {"is_altermagnet": false, "largest_spin_moment_within_a_sphere_μB": 1.71}, "structure": {"cell": {"a": 4.919, "b": 5.709, "c": 5.769, "alpha": 69.64, "beta": 88.72, "gamma": 64.58}, "sites": [["Mg", "1a", 0, 0, 0], ["Ni", "1a", 0.5245, 0.9607, 0.6961], ["W", "1a", 0.2961, 0.426, 0.0394], ["W", "1a", 0.7614, 0.482, 0.3871], ["O", "1a", 0.1976, 0.2509, 0.3762], ["O", "1a", 0.2597, 0.2039, 0.8978], ["O", "1a", 0.2964, 0.7228, 0.7941], ["O", "1a", 0.3588, 0.6677, 0.2501], ["O", "1a", 0.7044, 0.2381, 0.1619], ["O", "1a", 0.7483, 0.2008, 0.653], ["O", "1a", 0.7751, 0.7057, 0.5234], ["O", "1a", 0.8587, 0.6876, 0.0411]], "relaxed_in": "r²SCAN+U (U = 2.4 eV on Ni and 3 eV on W)", "starting_structure": "a calculated one from the Materials Project"}, "ground_state": {"method": "r²SCAN+U", "program": "dft", "energy_above_hull_meV_per_atom": 52, "magnetic_order": "antiferromagnetic"}, "notes_on_the_results": {"notes": ["In the calculated order, spins are opposed in all of the Ni–Ni pairs at 4.92 Å and in half at 5.71 Å. The real crystal's pattern can be another.", "It isn't an altermagnet, since a translation takes one spin's atoms to the other's, which makes the two spins' bands the same at every k-point. None of the orders that were searched is one.", "The remaining notes are on the crystal's structure and ground state.", "Learned potentials relaxed some other structures of this formula and put them higher, and DFT didn't calculate them, so one may still be lower."]}}